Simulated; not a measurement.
{"material": "amorphous Si₅₁B₄₉ oxide", "nominal_atomic_percent": {"B": 17.79, "O": 63.7, "Si": 18.51}, "how_its_cells_were_made": "The learned potential PET-MAD-S 1.6 cooled 6 melts of about 101 atoms (starting temperature 4200 to 4500 K) at 110 to 120 K/ps, with its pressure corrected to DFT's, to 45% of their starting temperature, and then to 300 K in a few ps. VASP, in r²SCAN+rVV10 without spin, then relaxed each glass's atoms and volume at 0 K. Springs kept the hot anions from pairing. So fast a quench leaves more disorder than a real glass has, and the composition may really crystallise or unmix.", "cell": "Number 1 of 6. One cell's values scatter about the glass's.", "atoms_in_the_cell": {"B": 18, "O": 65, "Si": 19}, "structure": {"method": "A learned potential's quench, last relaxed in r²SCAN+rVV10 by our DFT code.", "cubic_cell_side_angstrom": 11.138, "positions_angstrom": {"B": [[4.2, 10.98, 1.75], [4.58, 4.87, 2.36], [6.45, 0.73, 1.7], [6.26, 9.8, 6.08], [6.87, 5.08, 2.37], [7.79, 6.04, 5.97], [11.1, 3.88, 1.92], [10.23, 3.01, 6.39], [7.06, 2.73, 3.04], [4.61, 6.79, 3.92], [2.93, 0.55, 6.78], [10.07, 1.7, 9.99], [0.11, 9.39, 7.34], [4.54, 2.34, 2.17], [3.18, 7.12, 7.75], [1.27, 5.14, 0.48], [7.38, 5.68, 9.69], [8.42, 6.58, 3.42]], "O": [[11.0, 1.42, 9.05], [4.1, 3.59, 2.44], [0.91, 8.99, 6.31], [9.85, 10.1, 2.37], [10.55, 1.19, 3.58], [1.87, 0.62, 7.65], [7.01, 4.04, 3.29], [5.67, 10.87, 1.98], [4.07, 3.69, 10.63], [1.48, 4.41, 10.47], [9.32, 7.58, 3.18], [5.7, 10.34, 4.92], [11.06, 8.61, 8.43], [8.29, 4.9, 9.02], [5.35, 3.04, 8.45], [4.36, 4.11, 6.34], [11.07, 1.94, 6.47], [2.24, 6.0, 0.91], [4.58, 6.52, 5.24], [6.1, 5.23, 9.85], [3.97, 10.48, 0.43], [10.07, 3.85, 7.44], [3.06, 10.6, 5.97], [8.09, 1.95, 3.4], [7.48, 9.33, 3.18], [10.52, 2.09, 0.08], [1.81, 8.43, 1.84], [7.76, 6.87, 10.19], [7.85, 6.0, 2.3], [5.3, 7.88, 3.45], [9.57, 3.19, 5.2], [3.53, 10.26, 2.77], [2.65, 8.48, 4.43], [3.33, 8.05, 10.81], [6.78, 8.55, 5.71], [4.84, 9.57, 9.26], [0.1, 5.02, 1.2], [0.76, 0.35, 1.39], [0.77, 7.54, 10.62], [6.35, 10.4, 7.28], [10.0, 3.67, 2.71], [5.85, 8.46, 0.25], [1.01, 10.23, 3.61], [5.74, 5.15, 1.64], [2.06, 1.94, 10.73], [3.33, 8.25, 7.0], [3.82, 1.3, 1.82], [8.74, 1.57, 9.73], [8.43, 8.64, 0.81], [10.67, 6.05, 8.74], [2.02, 6.84, 8.41], [4.23, 6.23, 7.79], [8.92, 6.12, 6.73], [7.87, 6.26, 4.62], [6.6, 2.86, 10.74], [4.02, 5.86, 3.08], [7.47, 9.34, 9.53], [2.74, 3.27, 8.42], [0.98, 2.95, 1.85], [6.36, 0.56, 9.55], [7.49, 0.81, 0.84], [3.86, 1.56, 6.73], [6.61, 5.61, 6.57], [6.02, 2.06, 2.32], [10.65, 10.62, 7.3]], "Si": [[4.99, 5.61, 6.48], [11.09, 11.05, 2.74], [9.49, 5.26, 7.99], [2.28, 9.35, 3.1], [0.28, 0.87, 7.61], [7.36, 8.31, 10.79], [8.79, 8.9, 2.35], [2.47, 9.09, 5.93], [9.62, 2.48, 3.74], [6.27, 8.98, 4.16], [6.27, 10.23, 8.87], [2.59, 3.32, 10.04], [4.49, 9.17, 10.81], [2.05, 7.56, 0.5], [0.58, 7.25, 9.03], [4.05, 2.98, 7.47], [5.52, 3.73, 9.9], [7.33, 1.44, 10.47], [0.88, 1.8, 0.69]]}}, "density": {"method": "The volume that VASP's r²SCAN+rVV10 gave after the learned potential's quench.", "known_error": "It was 4% from the measured density (root mean square) in 45 oxide glasses and dense films.", "g_per_cm3": 2.13}, "thermal_conductivity": {"method": "Calculated by the harmonic theory of Allen and Feldman, in r²SCAN+rVV10 without spin, by our plane-wave PAW DFT code. That relaxed the cell's atoms again at its volume, to 0.003 eV/Å, and found its force constants by perturbation theory, at 500 eV and Γ. They were interpolated to 4×4×4 wavevectors, with the long-ranged forces of the Born charges. A mode's diffusivity sums its couplings to the others by the heat flux, and we gave that sum's delta function a Gaussian's standard deviation of 1.8 meV, which is four spacings of the lower half of the modes. The modes have Bose–Einstein statistics, and the structure is frozen at every temperature. Anharmonicity, the long free paths of sound waves, any electrons' heat and a film's interfaces are left out.", "known_error": "It usually reads low, and it failed its check on films. For about 55 bulk oxide glasses at room temperature, it gave a median 0.8 of the measured value, and 0.65 to 1.1 for eight in ten. About a quarter of those were measured as diffusivities, which we multiplied by our own heat capacities. For 19 oxide and nitride films the median was 0.8 too, but that range was 0.5 to 1.6, and it predicted the changes between one laboratory's films no better than assuming none. In–Zn and In–Ga–Zn oxides read 0.45 to 0.75, and no oxide of Hf or Zr could be checked. Other temperatures are nearly unchecked, and the cold values can be much lower still, as Si₃N₄'s was at 100 K.", "at_300_k_w_per_m_k": 0.763, "along_x_y_and_z_at_300_k_w_per_m_k": [0.741, 0.844, 0.702], "by_temperature_w_per_m_k": {"100 K": 0.38, "150 K": 0.521, "200 K": 0.624, "250 K": 0.702, "300 K": 0.763, "400 K": 0.851, "500 K": 0.91, "600 K": 0.95}}, "dielectric_response": {"method": "Perturbation theory in r²SCAN+rVV10 by our DFT code, on a shifted 2×2×2 mesh, with the ions' part from the harmonic modes at Γ. One soft mode can dominate that part in a cell.", "known_error": "These weren't themselves checked against measurements. In 356 oxide cells both constants were a median 2% above those of a method in VASP, whose static constant erred by about 25% against measured oxides. That one was 1.6 to 1.8 times too high for five of nine films with much La or Zr, and only 0.4 to 0.6 of the four highest measured constants, those of Nb₂O₅, SrTa₂O₆, LaLuO₃ and a bismuth borate.", "electronic_dielectric_constant": 2.18, "static_dielectric_constant": 3.7, "mean_born_charges_e": {"B": 2.25, "O": -1.57, "Si": 3.24}}, "run_times": ["r²SCAN+rVV10 relaxation, perturbation theory with a field and Allen–Feldman sums in our DFT code (102 atoms): 504 s on 16 vCPUs (AMD EPYC)."]}